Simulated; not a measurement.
{"formula": "ScMgIr2", "space_group": "P4/mmm", "property": "optical response and colour of a metal", "method": {"name": "r²SCAN", "program": "dft", "known_error": "In our tests on 21 metals, its reflectance near 633 nm missed the measured one by 4 percentage points in the median, but by 19 to 28 in copper, TiN and AuAl₂, and in an earlier test by 38 in VN."}, "notes": ["The spectrum is that of independent particles, without local fields or spin–orbit coupling. The free electrons' damping isn't calculated, but taken as 0.1 eV. The transitions between bands are smeared by 0.1 eV, and their lifetimes, which would smooth peaks and dips, are left out.", "A reflectance is a flat surface's at normal incidence, and the colour is that of its mirror reflection in daylight. They and ε are means over polarisations. The film is free-standing and has that mean ε, and the sunlight is AM1.5G. The sphere is far smaller than the wavelength, and a value for a range is a mean over photon energy.", "The lowest plasmon is taken as the first energy at which ε₁ rises through zero with an ε₂ under 2, or under 5 if that zero is sharp. The strongest peak of energy loss can lie far higher. Over 8 eV ε₁ often grazes zero, so the plasmon can be many eV wide, and another zero could have counted. Its energy hasn't been tested against measurement."], "structure": {"cell": {"a": 4.422, "c": 3.194}, "sites": [["Sc", "1a", 0, 0, 0], ["Mg", "1c", 0.5, 0.5, 0], ["Ir", "2e", 0, 0.5, 0.5]], "relaxed_in": "r²SCAN", "starting_structure": "a calculated one from the Open Quantum Materials Database"}, "values": {"unscreened_plasma_energy_of_free_electrons_eV": 6.77, "least_unscreened_plasma_energy_over_polarisations_eV": 6.67, "polarisation_of_plasmon_and_onset": "none, as they are those of the mean ε", "lowest_plasmon_eV": 14.68, "interband_onset_eV": null, "reflectance_percent": {"450 nm": 51, "550 nm": 56, "633 nm": 55, "650 nm": 54}, "permittivity_at_633_nm": {"ε1": -1.0, "ε2": 20}, "interband_ε2": {"0.5 eV": 27, "0.75 eV": 16, "1 eV": 16, "1.25 eV": 11, "1.5 eV": 11, "2 eV": 20, "3 eV": 9.8, "5 eV": 12}, "plasmonic_quality_−ε1/ε2_at_633_nm": 0.05, "colour_CIELAB": {"L*": 79, "a*": -2, "b*": 5, "C*": 5}, "sunlight_absorbed_by_an_opaque_piece_percent": 37, "daylight_through_a_10_nm_film_percent": 25, "width_of_hyperbolic_range_eV": 0.0, "absorption_of_a_small_sphere_in_water_um2_per_um3": {"400 to 700 nm": 19, "700 to 1350 nm": 7.2}, "mean_interband_ε2_from_800_to_2500_nm": 14}, "ground_state": {"method": "r²SCAN", "program": "dft", "energy_above_hull_meV_per_atom": 11, "magnetic_order": "none"}, "notes_on_the_results": {"notes": ["The free electrons' plasma energy is 6.77 eV (6.7 across c and 7.0 along c). The mean ε₁ first rises through zero at 1.61 eV, but with an ε₂ of 15 that is too damped to count as a plasmon. The lowest zero that is sharp, or has little loss, is the plasmon at 14.68 eV.", "Up to 8 eV, the mean ε₂ of the transitions between bands has local peaks of 20 at 2.0 eV and 14 at 4.4 eV. It is already over 1 at 0.3 eV, the lowest energy that is looked at, so no onset is given. A clear window, in which it stays under 1 just above the plasmon, is looked for only where the plasmon lies under 5 eV.", "At 633 nm, by axis, ε is −2.5 + 20i across c and 1.9 + 21i along c. Depending on the polarisation, it reflects 56% across c and 53% along c, a contrast of 3 points.", "Between 0.5 and 5 eV, a small sphere of it in water absorbs with its most prominent peak at 3.20 eV, where its cross-section for each volume is 37 μm² per μm³ and ε is −1.0 + 8.1i for the polarisation that absorbs most. The sphere's plasmon needs ε₁ near −3.5 and a small ε₂.", "From 1.55 eV to 2.01 eV, ε₁ is negative for one polarisation and positive for another, and that is the widest of several such stretches. But to count as hyperbolic it has to be larger in size than ε₂ in both, and no such range is 0.05 eV wide. Within that stretch it comes nearest at 1.94 eV, where ε is −2.4 + 20i across c and 2.5 + 21i along c."]}, "run_times": {"this_property": ["r²SCAN single point with independent-particle optics (4 atoms, 882 k-points, 441-point k-mesh for the optics, 63 bands, k·p interpolation between the k-points): 46 s on 4 vCPUs (Intel Xeon)."]}}